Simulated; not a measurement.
{"formula": "TlZrTaO6", "space_group": "P4_2nm", "property": "Bader charges", "method": {"name": "r²SCAN, with Bader's analysis of the density", "program": "our DFT code", "known_error": "In our tests on over 100 crystals, our DFT code's and VASP's mean charges of an element differed by 0.01 e in the median, and by about 0.3 e at most, in perchlorates, where our DFT code's match a calculation with all the electrons."}, "notes": ["A Bader charge is not an oxidation state: in a salt it's usually smaller, and in an alloy it also counts how the atoms share the space.", "Our own script averages the atoms' charges, and gives any maximum of the density on a bond between two like atoms of a non-metal or metalloid to those atoms.", "The values leave out spin–orbit coupling.", "The remaining notes are on the crystal's structure and ground state.", "The gap in r²SCAN is typically 20 to 30% too narrow, by our tests."], "structure": {"cell": {"a": 4.898, "c": 9.749}, "sites": [["Tl", "2a", 0, 0, 0], ["Zr", "2a", 0, 0, 0.3309], ["Ta", "2a", 0, 0, 0.666], ["O", "4c", 0.1815, 0.1815, 0.5064], ["O", "4c", 0.1994, 0.1994, 0.8129], ["O", "4c", 0.2133, 0.2133, 0.1775]], "relaxed_in": "r²SCAN", "starting_structure": "a calculated one from the Alexandria database"}, "values": {"mean_charges_e": {"Tl": 1.72, "Zr": 2.72, "Ta": 3.06, "O": -1.25}, "mean_basin_volumes_Å3": {"Tl": 15.2, "Zr": 10.2, "Ta": 9.1, "O": 13.7}}, "ground_state": {"method": "r²SCAN", "program": "our DFT code", "energy_above_hull_meV_per_atom": 57, "magnetic_order": "none"}, "run_times": {"this_property": ["Our DFT code, r²SCAN single point with Bader charges (18 atoms, 192 k-points): 39 s on 4 vCPUs (Intel Xeon)."]}}